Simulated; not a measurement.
{"formula": "MnGa4", "space_group": "Im-3m", "property": "pair of antisites", "of": {"defect": "Ga and Mn on each other's sites", "charge": 0}, "method": {"name": "r²SCAN supercell, relaxed in a fixed cell", "program": "dft", "known_error": "It wasn't checked against measurement; in seven tests a larger cell changed it by up to 0.34 eV, and may change it by more where the two atoms aren't neighbours or leave their sites."}, "notes": ["Two nearby atoms of unlike elements, from among Ga and Mn, were exchanged in an antiferromagnetic supercell of 60 atoms that repeats every 9.6 Å, and all atoms were relaxed in the fixed cell.", "The remaining notes are on the crystal's structure and ground state.", "r²SCAN can give a metal moments that are too large, or that the real one lacks, and can choose the wrong order."], "structure": {"cell": {"a": 5.568}, "sites": [["Mn", "2a", 0, 0, 0], ["Ga", "8c", 0.25, 0.25, 0.25]], "relaxed_in": "r²SCAN", "starting_structure": "a calculated one from the Materials Project"}, "values": {"energy_to_exchange_two_nearby_atoms_eV": 3.85}, "ground_state": {"method": "r²SCAN", "program": "dft", "energy_above_hull_meV_per_atom": 0, "magnetic_order": "antiferromagnetic"}, "notes_on_the_results": {"notes": ["The pair is Ga–Mn (2.41 Å), whose exchange takes 3.85 eV.", "The mean distance to the atoms that were nearest to each site goes from 2.41 to 2.38 Å with Mn on Ga's site and from 2.41 to 2.57 Å with Ga on Mn's site. The distances that shorten by 0.4 Å or more, to under 3.6 Å, are 2 Ga–Mn from 2.78 to 2.38 Å, 6 Ga–Ga from 3.94 to 3.09 Å and 3 Ga–Ga from 3.94 to 3.44 Å. Besides, 3 Ga move by 0.8 Å.", "The exchanged atoms' moments: Mn +2.4 μB, against +1.9 on its own site. Each is counted in a sphere whose size follows the atom's shortest bond, so part of a change can come from that. It has a net moment of 0.72 μB.", "A learned potential (PET-OMat) gave DFT its first guess, and found no other low minimum by pushing the atoms around this pair, leaving aside any in which it goes back."]}, "run_times": {"this_property": ["The learned potential PET-OMat, relaxations of a supercell with an antisite pair (60 atoms, 1 defect position): 36 s on 16 vCPUs (Intel Xeon).", "r²SCAN relaxation in a fixed cell, 2 runs (60 atoms, 18 k-points, spin-polarised): 19 min (5 steps) and 28 min (4 steps) on 16 vCPUs (AMD EPYC).", "r²SCAN single point, 2 runs (spin-polarised): 2.7 min (10 atoms, 864 k-points) and 6.7 min (60 atoms, 18 k-points) on 16 vCPUs (AMD EPYC).", "r²SCAN single point (10 atoms, 108 k-points, spin-polarised): 22 s on 4 vCPUs (AMD EPYC).", "r²SCAN single point (60 atoms, 144 k-points, spin-polarised): 57 min on 32 vCPUs (AMD EPYC).", "Together these used 46 vCPU-hours.", "Its runs, timed or not, include those on the perfect crystal."]}}